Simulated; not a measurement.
{"stack_from_the_bottom_up": "Mo(110) | about 10 Å of melt-quenched Ti3SiN4 | Mo(110)", "subject": "The electrical resistance and the adhesion of a thin melt-quenched film between two conductors, as at the floor of a via in a chip's wiring.", "series": ["Conductors on both sides of about 10 Å of melt-quenched Ti3SiN4 (what changes is the conductor)", "Liners between two crystals of Mo(110) (what changes is the liner, which is one sheet, a film of about 1 nm, or a few such films)"], "method": {"structure": "Plane-wave PAW r²SCAN in our DFT code, at 0 K, with a smooth cutoff centred on 510 eV and no spin–orbit coupling. The slab has 192 atoms and 84 Å², with vacuum beyond it and a dipole correction. Its crystals share one plane lattice, at which each bulk was relaxed along the normal. Each lead's outer planes keep that bulk's spacing, and the upper ones move as one block. The rest was relaxed with 10 k-points in the plane and 0.2 eV of Gaussian smearing, without spin.", "search": "The film's atoms were placed at random and heated to 4750 K between frozen leads, at a chosen density, on the learned potential PET-MAD-XS. It was cooled at once or within up to 7 ps (with every mass set to 40 u), and then briefly warmed to 700 K with the leads and its thickness free. Of 45 such quenches, PET-MAD picked the lowest that kept both leads whole and were nowhere much ordered, or else the least ordered. r²SCAN relaxed 3, which can order one further, and its lowest is given. So they're small samples of a very fast quench, chosen against order, and neither the film's lowest form nor a deposited film.", "resistance": "Landauer transmission at zero bias between two semi-infinite perfect crystals, from plane-wave PAW DFT in our DFT code, in r²SCAN, PBEsol and LAK (the meta-GGA of Lebeda, Aschebrock and Kümmel), all on one structure. The junction's potential comes from a slab of 312 atoms, with about 15 Å or more of each crystal, k-points that span 38 Å or more, a Gaussian smearing of 0.1 eV and no search for lower electronic states. Each crystal's potential comes from a bulk run of its own. The plane waves fade out smoothly around 510 eV in r²SCAN, 480 eV in PBEsol and 570 eV in LAK. The conductance per area, G, is averaged over the electrons' energies at 300 K, with the atoms at rest, and is summed over 62 inequivalent k-points in r²SCAN, on a fixed mesh of 12×10. With G₁ and G₂ the perfect crystals' ballistic conductances, the specific resistance is 1/G − (1/G₁ + 1/G₂)/2, a formula that takes the arriving electrons' directions to be randomised. 1 fΩ m² is 10⁻¹⁵ Ω m².", "adhesion": "The stack is parted at the weakest rigid cut that was found, which may run through the film, along one of its faces or just inside a lead. The rigid work of separation leaves each half's atoms as they were. The potentials ranked 91 partings, and r²SCAN their best 3. The relaxed work is the same cut's, and is lowered by any energy that the quenched film frees by rearranging, so that cut or another may relax to much less. The whole film is also parted rigidly from each lead, which strips off any of its light atoms that have bonded to that lead, and can leave one with no neighbour. Each half keeps the stack's plane lattice, and for the relaxed work was shaken and relaxed by r²SCAN, with no search for reconstructions. The energies are single points with 22 k-points and 0.15 eV of smearing, extrapolated to none, each with a search for lower electronic states, which tries other magnetic orders in r²SCAN only. PBEsol and RPBE use r²SCAN's structures, scaled evenly to their own mean volume of the two leads."}, "checks_and_errors": {"resistance": "This method missed its lab check. On sharp joins of 27 pairs of elemental metals, the main method differed from the resistances measured in cold, mostly sputtered multilayers by a factor of 1.8 on average, with 16 too high, and several off by over threefold. A magnet counted by a quarter of the sum of its two spins' resistances. Without the 4 pairs that mix most in those samples the mean factor was 1.6. Where two pairs' measurements differ by over 75%, it ordered them rightly 83% of the time. Through a layer of h-BN it was many orders of magnitude under the one measurement, whose transferred sheet may not have been in clean contact. We found no usable measurement for a conducting liner, a residue or a compound's join. As a second code, SIESTA with TBtrans repeated 88 of our smaller junctions in PBEsol, on the same structures and by the same formula. Of those, 53 had a liner or residue, and 81 were drawn at random. It gave no result on 2 more. It hadn't finished 2 more. Our DFT code's whole resistance differed from SIESTA's by a median 1.9%, and by at most 17%.", "adhesion": "Works of adhesion missed our lab check, on 12 similar pairs, nearly all with Cu. Clean cells at 0 K differed from the measurements, most of which were made hot, by 99% of their size on average (10 too high).", "our_tests_of_these_stacks": "In 12 stacks without a quenched film, longer leads with refined k-points moved the resistance by under 4%, but by 9% through graphene, and in eight denser k-points moved the work by under 1%. The other samples show how much the arrangement matters. No wider repeat or slower quench was tried.", "limits": "Each sample is one small periodic patch, whose atoms are at rest. Semilocal functionals can make an oxide or a nitride conduct too well."}, "layers_in_r²SCAN": {"lower Mo": {"crystal": "bcc", "surface_cells": 12, "principal_strains_in_the_plane_percent": [0.0, 0.0], "strain_along_the_normal_percent": 0.0}, "Ti3SiN4": {"atoms": {"Ti": 27, "Si": 9, "N": 36}, "atoms_per_nm2": 85.5, "range_of_their_heights_A": 9.53}, "upper Mo": {"crystal": "bcc", "surface_cells": 12, "principal_strains_in_the_plane_percent": [0.0, 0.0], "strain_along_the_normal_percent": 0.0, "least_angle_between_its_closest_rows_and_those_of_the_crystal_below_deg": 0}}, "resistance": {"by_method": {"r²SCAN": {"specific_resistance_fOhm_m2": 5.25, "conductance_per_fOhm_m2": 0.1636, "perfect_crystal's_ballistic_conductance_per_fOhm_m2": 1.16, "percent_of_channels_reflected": 85.9, "change_in_the_resistance_on_every_other_k_point_percent": 0.7}, "PBEsol": {"specific_resistance_fOhm_m2": 4.82, "conductance_per_fOhm_m2": 0.1768, "perfect_crystal's_ballistic_conductance_per_fOhm_m2": 1.2, "percent_of_channels_reflected": 85.2, "change_in_the_resistance_on_every_other_k_point_percent": 1.3}, "LAK": {"specific_resistance_fOhm_m2": 5.58, "conductance_per_fOhm_m2": 0.1545, "perfect_crystal's_ballistic_conductance_per_fOhm_m2": 1.12, "percent_of_channels_reflected": 86.2, "change_in_the_resistance_on_every_other_k_point_percent": 0.5}}, "range_across_methods_as_percent_of_their_mean": 14.5, "what_it_adds_to_a_via_of_10_by_10_nm_in_r²SCAN_ohm": 52.5}, "adhesion": {"the weakest cut": {"rigid_work_of_separation_J_m2": {"r²SCAN": 4.03, "PBEsol": 4.25, "RPBE": 3.25}, "relaxed_work_of_separation_J_m2": {"r²SCAN": 2.72, "PBEsol": 2.97, "RPBE": 2.03}, "where": "The cut leaves 5 N + 4 Si + 2 Ti of the film below it and 31 N + 25 Ti + 5 Si above.", "work_functions_of_the_relaxed_faces_in_r²SCAN_eV": {"lower half": 3.88, "upper half": 3.79}}, "lower Mo | Ti3SiN4": {"rigid_work_of_parting_the_whole_film_from_that_lead_J_m2": {"r²SCAN": 6.5, "PBEsol": 6.7, "RPBE": 5.53}}, "Ti3SiN4 | upper Mo": {"rigid_work_of_parting_the_whole_film_from_that_lead_J_m2": {"r²SCAN": 5.44, "PBEsol": 5.72, "RPBE": 4.55}}}, "other_samples": [{"r²SCAN_energy_over_the_given_form_J_m2": 0.073, "r²SCAN_specific_resistance_fOhm_m2": 5.19, "spin": "Unlike the given form's, its transmission has moments of up to 0.5 μB.", "r²SCAN_rigid_work_of_separation_J_m2": 3.94, "r²SCAN_relaxed_work_of_separation_J_m2": 2.57, "notes": ["The film is disordered, apart from any layering.", "The cut leaves 34 N + 26 Ti + 5 Si of the film below it and 4 Si + 2 N + 1 Ti above.", "As the halves relaxed, 7 of the film's 72 atoms moved by over 0.5 Å, and the furthest went 0.9 Å."]}, {"r²SCAN_energy_over_the_given_form_J_m2": 0.282, "r²SCAN_specific_resistance_fOhm_m2": 5.82, "r²SCAN_rigid_work_of_separation_J_m2": 4.49, "r²SCAN_relaxed_work_of_separation_J_m2": 2.61, "notes": ["The film is partly ordered.", "The cut leaves 10 N + 9 Ti + 2 Si of the film below it and 26 N + 18 Ti + 7 Si above.", "As the halves relaxed, 23 of the film's 72 atoms moved by over 0.5 Å, and the furthest went 1.2 Å."]}], "with_copper_for_comparison": {"Cu(111) | about 10 Å of melt-quenched Ti3SiN4 | Cu(111)": {"specific_resistance_fOhm_m2": {"r²SCAN": 5.24, "PBEsol": 4.77, "LAK": 5.4}, "rigid_work_of_separation_J_m2": {"r²SCAN": 1.95, "PBEsol": 2.13, "RPBE": 1.33}, "notes": ["The cut parts the whole film cleanly from the upper lead."]}}, "bonds_and_charges_in_r²SCAN": {"Ti3SiN4": {"its_atoms": {"N": {"atoms": 36, "mean_bader_charge_e": -1.75}, "Ti": {"atoms": 27, "mean_bader_charge_e": 1.76}, "Si": {"atoms": 9, "mean_bader_charge_e": 0.82}}, "their_neighbours": {"N-N": {"shortest_A": 2.51}, "N-Si": {"shortest_A": 1.72, "within_2.18_A": {"for_each_atom": 0.4, "mean_A": 1.81}}, "N-Ti": {"shortest_A": 1.86, "within_2.59_A": {"for_each_atom": 3.5, "mean_A": 2.08}}, "N-Mo": {"shortest_A": 2.01, "within_2.59_A": {"for_each_atom": 0.9, "mean_A": 2.15}}, "Si-N": {"shortest_A": 1.72, "within_2.18_A": {"for_each_atom": 1.7, "mean_A": 1.81}}, "Si-Si": {"shortest_A": 2.62, "within_2.66_A": {"for_each_atom": 0.2, "mean_A": 2.62}}, "Si-Ti": {"shortest_A": 2.55, "within_3.07_A": {"for_each_atom": 2.6, "mean_A": 2.81}}, "Si-Mo": {"shortest_A": 2.39, "within_3.07_A": {"for_each_atom": 2.6, "mean_A": 2.7}}, "Ti-N": {"shortest_A": 1.86, "within_2.59_A": {"for_each_atom": 4.7, "mean_A": 2.08}}, "Ti-Si": {"shortest_A": 2.55, "within_3.07_A": {"for_each_atom": 0.9, "mean_A": 2.81}}, "Ti-Ti": {"shortest_A": 2.7, "within_3.48_A": {"for_each_atom": 6.2, "mean_A": 3.04}}, "Ti-Mo": {"shortest_A": 2.62, "within_3.48_A": {"for_each_atom": 1.0, "mean_A": 3.03}}}, "the_leads'_atoms_that_it_touches_beyond_that_range": {"Mo": {"atoms": 24, "mean_bader_charge_e": 0.31}}}, "the leads' deeper relaxed planes": {"lower Mo": {"Mo": {"atoms": 24, "mean_bader_charge_e": 0.02}}, "upper Mo": {"Mo": {"atoms": 24, "mean_bader_charge_e": 0.02}}}, "net_bader_charge_e_per_nm2": {"lower Mo": 5.1, "Ti3SiN4": -9.8, "upper Mo": 4.6}}, "notes": ["The film is disordered, apart from any layering: in its most ordered slice of 16 heavy atoms, the strongest Bragg peak off the normal has 0.79 of a lattice's amplitude, against 0.71 for random places.", "Of its 36 N atoms, the lower lead bonds to 5 and the upper to 6.", "As the halves relaxed, 4 of the film's 72 atoms moved by over 0.5 Å, and the furthest went 1.6 Å.", "r²SCAN found moments of up to 0.6 μB in the lower half, 0.2 μB in the upper half, 0.9 μB in the rigid lower half and 1.5 μB in the rigid upper half, counting the slab's far faces.", "PBEsol found moments of up to 0.3 μB in the lower half, 0.5 μB in the rigid lower half and 1.1 μB in the rigid upper half, counting the slab's far faces.", "RPBE found moments of up to 0.4 μB in the lower half, 0.6 μB in the rigid lower half and 1.3 μB in the rigid upper half, counting the slab's far faces."], "structure": {"about": "The relaxed slab. Its first 24 atoms and its next 24 are perfect crystal, which the lower and the upper lead continue.", "cell_A": [[8.9117, 0.0, 0.0], [-4.4559, 9.4523, 0.0], [0.0, 0.0, 43.0]], "atoms_A": [["Mo", 4.456, 3.151, 8.728], ["Mo", 6.684, 1.575, 8.728], ["Mo", 0.0, 0.0, 8.728], ["Mo", -2.228, 7.877, 8.728], ["Mo", 0.0, 6.302, 8.728], ["Mo", 2.228, 4.726, 8.728], ["Mo", 2.228, 1.575, 8.728], ["Mo", 4.456, 0.0, 8.728], ["Mo", 2.228, 7.877, 8.728], ["Mo", 4.456, 6.302, 8.728], ["Mo", -2.228, 4.726, 8.728], ["Mo", 0.0, 3.151, 8.728], ["Mo", 4.456, 1.575, 6.5], ["Mo", 6.684, 0.0, 6.5], ["Mo", 4.456, 7.877, 6.5], ["Mo", -2.228, 6.302, 6.5], ["Mo", 0.0, 4.726, 6.5], ["Mo", 2.228, 3.151, 6.5], ["Mo", 2.228, 0.0, 6.5], ["Mo", 0.0, 7.877, 6.5], ["Mo", 2.228, 6.302, 6.5], ["Mo", 4.456, 4.726, 6.5], ["Mo", 6.684, 3.151, 6.5], ["Mo", 0.0, 1.575, 6.5], ["Mo", 4.786, 1.762, 34.191], ["Mo", 7.014, 0.186, 34.191], ["Mo", 4.786, 8.063, 34.191], ["Mo", -1.897, 6.488, 34.191], ["Mo", 0.331, 4.913, 34.191], ["Mo", 2.559, 3.337, 34.191], ["Mo", 2.559, 0.186, 34.191], ["Mo", 0.331, 8.063, 34.191], ["Mo", 2.559, 6.488, 34.191], ["Mo", 4.786, 4.913, 34.191], ["Mo", 7.014, 3.337, 34.191], ["Mo", 0.331, 1.762, 34.191], ["Mo", 4.786, 3.337, 36.419], ["Mo", 7.014, 1.762, 36.419], ["Mo", 0.331, 0.186, 36.419], ["Mo", -1.897, 8.063, 36.419], ["Mo", 0.331, 6.488, 36.419], ["Mo", 2.559, 4.913, 36.419], ["Mo", 2.559, 1.762, 36.419], ["Mo", 4.786, 0.186, 36.419], ["Mo", 2.559, 8.063, 36.419], ["Mo", 4.786, 6.488, 36.419], ["Mo", -1.897, 4.913, 36.419], ["Mo", 0.331, 3.337, 36.419], ["Mo", 4.372, 7.956, 15.328], ["Mo", -2.251, 6.3, 15.656], ["Mo", 0.063, 4.66, 15.558], ["Mo", 2.279, 3.059, 15.399], ["Mo", 4.551, 1.494, 15.226], ["Mo", 2.13, 9.391, 15.439], ["Mo", 2.187, 6.249, 15.395], ["Mo", 4.352, 4.775, 15.304], ["Mo", 6.543, 3.298, 15.617], ["Mo", -0.171, 1.6, 15.526], ["Mo", -2.209, 9.373, 15.497], ["Mo", 0.036, 7.82, 15.32], ["Mo", 4.479, 6.329, 13.153], ["Mo", -2.225, 4.735, 13.231], ["Mo", -0.028, 3.183, 13.259], ["Mo", 2.189, 1.598, 13.211], ["Mo", -0.022, 9.434, 13.167], ["Mo", 2.241, 7.871, 13.143], ["Mo", 2.205, 4.746, 13.171], ["Mo", 4.465, 3.133, 13.129], ["Mo", 6.713, 1.583, 13.19], ["Mo", -0.003, 0.037, 13.184], ["Mo", -2.249, 7.905, 13.197], ["Mo", -0.052, 6.3, 13.202], ["Mo", 4.459, 4.728, 10.947], ["Mo", 6.698, 3.154, 10.966], ["Mo", 0.0, 1.571, 10.965], ["Mo", -2.228, 9.438, 10.949], ["Mo", 0.001, 7.857, 10.944], ["Mo", 2.224, 6.296, 10.962], ["Mo", 2.212, 3.143, 10.971], ["Mo", 4.455, 1.573, 10.955], ["Mo", 6.676, -0.004, 10.963], ["Mo", 4.461, 7.875, 10.948], ["Mo", -2.227, 6.289, 10.953], ["Mo", -0.005, 4.712, 10.964], ["Mo", 0.383, 6.528, 27.57], ["Mo", 2.552, 4.975, 27.543], ["Mo", 4.865, 3.382, 27.4], ["Mo", 7.091, 1.719, 27.472], ["Mo", 0.447, -0.003, 27.471], ["Mo", -1.81, 8.05, 27.366], ["Mo", -1.721, 4.857, 27.363], ["Mo", 0.424, 3.2, 27.429], ["Mo", 2.541, 1.847, 27.806], ["Mo", 4.655, 0.257, 27.537], ["Mo", 2.494, 8.081, 27.504], ["Mo", 4.863, 6.456, 27.42], ["Mo", 0.318, 8.067, 29.766], ["Mo", 2.597, 6.49, 29.729], ["Mo", 4.835, 4.907, 29.715], ["Mo", 7.039, 3.344, 29.646], ["Mo", 0.302, 1.761, 29.76], ["Mo", 2.531, 0.149, 29.797], ["Mo", -1.899, 6.468, 29.695], ["Mo", 0.34, 4.926, 29.724], ["Mo", 2.593, 3.394, 29.776], ["Mo", 4.817, 1.76, 29.757], ["Mo", 7.028, 0.191, 29.685], ["Mo", 4.8, 8.034, 29.742], ["Mo", 4.794, 0.184, 31.953], ["Mo", 2.558, 8.06, 31.973], ["Mo", 4.797, 6.49, 31.961], ["Mo", -1.891, 4.911, 31.948], ["Mo", 0.328, 3.34, 31.952], ["Mo", 2.56, 1.755, 31.977], ["Mo", -1.904, 8.044, 31.98], ["Mo", 0.323, 6.488, 31.951], ["Mo", 2.557, 4.924, 31.975], ["Mo", 4.803, 3.346, 31.959], ["Mo", 7.013, 1.769, 31.973], ["Mo", 0.314, 0.181, 31.963], ["N", 2.884, 5.518, 23.628], ["N", 3.321, 0.336, 24.106], ["Ti", 1.572, 8.086, 19.741], ["Ti", 2.535, 4.445, 19.697], ["Ti", 5.051, 1.158, 24.905], ["Ti", 4.224, 4.504, 22.234], ["Ti", -0.409, 9.105, 17.858], ["N", 4.236, 8.194, 23.081], ["N", 3.269, 1.679, 16.798], ["Si", 4.285, 3.245, 17.14], ["N", -1.505, 4.872, 16.981], ["N", 6.24, 0.193, 26.293], ["N", 0.272, 1.751, 19.306], ["Ti", 0.058, 8.732, 22.681], ["N", 6.684, 2.149, 24.266], ["N", 2.362, 6.344, 18.98], ["Ti", 1.432, 4.381, 22.988], ["Ti", 2.509, 7.272, 22.664], ["N", 5.568, 3.346, 21.019], ["Ti", -2.016, 6.481, 18.512], ["N", -0.352, 4.511, 22.054], ["Ti", 5.822, 3.98, 24.778], ["N", 3.579, 8.791, 19.327], ["N", 4.506, 0.918, 21.664], ["Ti", 1.924, 1.202, 25.347], ["N", 5.668, 5.52, 23.377], ["N", 1.531, 2.682, 24.013], ["Ti", 4.147, 6.853, 19.765], ["Si", -1.445, 8.229, 24.921], ["N", 7.736, 1.448, 21.685], ["Ti", 5.917, 2.113, 22.362], ["Si", 3.631, 8.874, 17.531], ["N", 3.806, 1.91, 26.25], ["N", -1.255, 4.558, 25.244], ["N", 4.287, 4.958, 26.084], ["N", 0.553, 4.324, 19.533], ["N", 0.763, 3.121, 16.796], ["Ti", -0.641, 3.435, 18.147], ["Si", 1.154, 6.529, 17.654], ["N", 0.927, 7.425, 21.423], ["N", 1.381, 0.716, 21.819], ["N", 1.611, 8.85, 23.704], ["Ti", 4.284, 6.457, 24.615], ["N", 4.121, 3.438, 18.84], ["N", 4.37, 2.952, 23.674], ["N", 2.787, 0.526, 19.174], ["N", 5.562, 0.68, 18.914], ["Ti", -3.138, 7.213, 22.236], ["Ti", -0.057, 5.811, 20.541], ["N", -2.904, 7.459, 20.257], ["Ti", -0.41, 2.714, 24.687], ["N", -1.396, 7.417, 23.324], ["Si", 0.512, 5.177, 25.501], ["N", -0.118, 1.449, 26.083], ["Ti", 0.47, 2.873, 20.951], ["Ti", 1.576, 1.582, 17.837], ["Ti", 4.176, 1.691, 19.956], ["N", 4.044, 7.928, 26.104], ["Ti", -3.262, 9.441, 20.063], ["N", 0.676, 0.14, 16.907], ["N", -0.082, 7.145, 18.81], ["Ti", 3.022, 3.718, 25.069], ["Ti", 2.878, 1.863, 22.729], ["Si", -0.08, 0.526, 22.73], ["Ti", 7.343, 1.172, 19.79], ["Si", 5.39, 4.459, 19.699], ["Si", 6.481, 1.486, 17.413], ["Ti", 3.185, 9.298, 24.926], ["Si", 4.515, 6.331, 17.217], ["N", 2.504, 3.404, 21.364], ["N", -1.529, 7.871, 16.768], ["Ti", -1.215, 5.506, 23.487]]}, "run_times": ["r²SCAN relaxation of a bulk crystal, in our DFT code (1 atoms): 5 s on 8 vCPUs (AMD EPYC).", "r²SCAN relaxation of the bulk crystals on their common plane lattice, in our DFT code (1 atoms): 9 s on 8 vCPUs (AMD EPYC).", "melting and quenching of the film with the learned potentials PET-MAD-XS and PET-MAD (192 atoms): 1,063 s on 16 vCPUs (Intel Xeon).", "r²SCAN relaxation of the stack, in our DFT code, 4 runs (192 atoms): 56 to 95 s each on one H200.", "r²SCAN single point, in our DFT code, 34 runs (60 to 192 atoms): 39 to 224 s each on one H200.", "search for the weakest rigid cut with the learned potentials PET-MAD-XS and PET-MAD, 3 runs (192 atoms): 125 to 151 s each on 16 vCPUs (AMD EPYC, Intel Xeon).", "r²SCAN relaxation of one of the parted halves, in our DFT code, 8 runs (67 to 125 atoms): 13 to 45 s each on one H200.", "PBEsol relaxation of a bulk crystal, in our DFT code (1 atoms): 5 s on 8 vCPUs (AMD EPYC).", "PBEsol single point, in our DFT code, 9 runs (60 to 192 atoms): 20 to 65 s each on one H200.", "RPBE relaxation of a bulk crystal, in our DFT code (1 atoms): 5 s on 8 vCPUs (AMD EPYC).", "RPBE single point, in our DFT code, 9 runs (60 to 192 atoms): 20 to 67 s each on one H200.", "r²SCAN transmission in our DFT code, 3 runs (312 atoms): 161 to 394 s each on one H200.", "PBEsol transmission in our DFT code (312 atoms): 147 s on one H200.", "LAK transmission in our DFT code (312 atoms): 186 s on one H200."]}